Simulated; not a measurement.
{"formula": "Rb3In(IO3)6", "space_group": "P-1", "property": "elastic stiffness", "method": {"name": "r²SCAN, from the stresses under strains of about 1% with the atoms relaxed, at 0 K", "program": "dft", "known_error": "In our tests of r²SCAN on semiconductors and insulators without moments, the bulk modulus was typically 6% from the measured one (167 crystals), and the shear modulus 4%, mostly too high (57)."}, "notes": ["The constants are the independent ones, in Voigt's notation, with x along a and y in the plane of a and b.", "The first three moduli are a polycrystal's, as Hill's means of Reuss's and Voigt's bounds, and they give the sound speeds and the Debye temperature. The hydrostatic bulk modulus is a single crystal's, in the limit of zero pressure. The minimum conductivity is Cahill's estimate of what vibrations alone would carry in the same solid fully disordered, at high temperature, and isn't the crystal's.", "An elastically stable crystal can still have unstable vibrations.", "The values leave out spin–orbit coupling.", "The remaining notes are on the crystal's structure and ground state.", "The gap in r²SCAN is typically 20 to 30% too narrow, by our tests."], "structure": {"cell": {"a": 7.091, "b": 7.096, "c": 10.756, "alpha": 88.06, "beta": 71.72, "gamma": 72.76}, "sites": [["Rb", "1a", 0, 0, 0], ["Rb", "2i", 0.1657, 0.0216, 0.6031], ["In", "1e", 0.5, 0.5, 0], ["I", "2i", 0.032, 0.5247, 0.8105], ["I", "2i", 0.4102, 0.4499, 0.3633], ["I", "2i", 0.4413, 0.9627, 0.1901], ["O", "2i", 0.0408, 0.5515, 0.3214], ["O", "2i", 0.0758, 0.2093, 0.1847], ["O", "2i", 0.1686, 0.5401, 0.0504], ["O", "2i", 0.2923, 0.1505, 0.8134], ["O", "2i", 0.3048, 0.8471, 0.3265], ["O", "2i", 0.3389, 0.5668, 0.6151], ["O", "2i", 0.4062, 0.2007, 0.3987], ["O", "2i", 0.4283, 0.8163, 0.0548], ["O", "2i", 0.4732, 0.6026, 0.8157]], "relaxed_in": "r²SCAN", "starting_structure": "a calculated one from the Materials Project"}, "values": {"bulk_modulus_GPa": 29.0, "shear_modulus_GPa": 19.4, "young_modulus_GPa": 47.7, "poisson_ratio": 0.23, "elastically_stable": true, "elastic_constants_GPa": {"C11": 56.3, "C12": 15.3, "C13": 19.0, "C22": 56.0, "C23": 13.1, "C33": 57.5, "C44": 18.6, "C55": 20.8, "C66": 19.4, "C14": 0.3, "C15": -2.9, "C16": 2.9, "C24": 2.6, "C25": -2.4, "C26": 1.6, "C34": -0.3, "C35": 1.3, "C36": 6.1, "C45": 4.6, "C46": 0.1, "C56": -1.0}, "density_g_per_cm3": 4.82, "hydrostatic_bulk_modulus_GPa": 28.6, "bulk_modulus_bounds_GPa": [28.6, 29.4], "shear_modulus_bounds_GPa": [19.0, 19.9], "universal_anisotropy_index": 0.28, "bulk_over_shear_modulus": 1.49, "young_moduli_along_x_y_z_GPa": [47.3, 49.9, 48.1], "linear_compressibilities_along_x_y_z_per_TPa": [10.9, 12.6, 11.5], "longitudinal_sound_speed_km_per_s": 3.38, "transverse_sound_speed_km_per_s": 2.01, "mean_sound_speed_km_per_s": 2.22, "debye_temperature_K": 255, "minimum_lattice_thermal_conductivity_W_per_m_K": 0.61}, "ground_state": {"method": "r²SCAN", "program": "dft", "energy_above_hull_meV_per_atom": 0, "magnetic_order": "none"}, "run_times": {"this_property": ["r²SCAN relaxation in a fixed cell for the elastic constants, 13 runs (28 atoms, 48 k-points): from 29 s (4 steps) to 96 s (6 steps) on 16 vCPUs (Intel Xeon), summing to 14 min."]}}